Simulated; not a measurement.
{"formula": "C8H16N2O8S2", "space_group": "P-1", "property": "lattice thermal conductivity", "of": {"temperature_K": 300}, "method": {"name": "the phonons' Boltzmann equation with three-phonon, four-phonon and isotope scattering, and wave-like tunnelling between branches, on forces from r²SCAN+rVV10", "program": "The DFT code, phono3py 4.13 and FourPhonon 1.3, with our own scripts for the force constants", "known_error": "In our tests near 300 K, some in PBEsol, crystals that were too anharmonic for this method or had imaginary modes came out at 0.3 to 4 times the measured value."}, "notes": ["An element's sites are numbered in the order in which the structure lists them.", "Wavevectors q are in the reciprocal axes of the conventional cell.", "The remaining notes are on the crystal's structure and ground state.", "In a crystal of molecules, the gap in r²SCAN+rVV10 was typically 35 to 45% narrower than by G₀W₀ in our tests."], "caution": "Some of these results are doubtful; see the notes after them.", "values": {"conductivity_W_per_m_K": null}, "structure": {"cell": {"a": 5.23, "b": 6.452, "c": 10.194, "alpha": 88.34, "beta": 77.26, "gamma": 70.9}, "sites": [["C", "2i", 0.0484, 0.0066, 0.2218], ["C", "2i", 0.069, 0.1951, 0.1321], ["C", "2i", 0.1348, 0.4141, 0.5132], ["C", "2i", 0.3264, 0.8825, 0.2554], ["H", "2i", 0.0062, 0.1141, 0.8297], ["H", "2i", 0.1223, 0.3143, 0.1847], ["H", "2i", 0.1532, 0.7766, 0.6128], ["H", "2i", 0.1695, 0.0323, 0.5828], ["H", "2i", 0.2327, 0.1301, 0.0425], ["H", "2i", 0.2626, 0.4585, 0.8938], ["H", "2i", 0.3651, 0.8677, 0.6756], ["H", "2i", 0.5037, 0.6693, 0.3761], ["O", "2i", 0.2265, 0.2319, 0.4508], ["O", "2i", 0.2395, 0.4755, 0.5992], ["O", "2i", 0.3056, 0.7623, 0.3599], ["O", "2i", 0.4551, 0.1107, 0.8148], ["N", "2i", 0.1724, 0.9145, 0.654], ["S", "2i", 0.2598, 0.6637, 0.9164]], "relaxed_in": "r²SCAN+rVV10", "starting_structure": "a measured one from the Crystallography Open Database"}, "ground_state": {"method": "r²SCAN+rVV10", "program": "dft", "energy_above_hull_meV_per_atom": 130, "magnetic_order": "none"}, "notes_on_the_results": {"notes": ["The conductivity isn't settled, since the calculation gives its phonons a mean width of 57.2% of their frequencies, counting none as over 100%, which is too wide for the method, whose limit is 8%. That width may be the method's error, since the crystal has stiff bonds, with phonons up to 3396 cm⁻¹, and where such bonds swing, as in a molecular ion, this method can overstate four-phonon scattering. Without four-phonon scattering, whose calculated rates are unsure once they are so high, the mean width would be 5.3%. The fitted force constants give no imaginary phonon.", "Much of the heat would pass by tunnelling between modes, which this method overestimates in a crystal of weakly bound layers, chains or molecules. The solution itself came to 1.67 W/(m K), as a mean over directions. That and the figures below may be far off, and count as no values. In our tests, crystals that were too anharmonic mostly came out at 0.4 to 0.9 times their measured conductivities, but CuI at 4 times. The force constants were fitted to the forces in 142 randomly displaced supercells, with Born charges found by perturbation theory with r²SCAN.", "By direction, the solution came to 1.59 W/(m K) along a, 2.19 along b and 1.45 along c, and its principal values are 1.16, 1.48 and 2.37. The lowest lies 27° from the normal to a and b. The lowest isn't settled, since much of it is tunnelling between modes, which this method overestimates across weakly bound layers or chains. The middle principal value, 1.48, may be too high, since 91% of it is tunnelling between modes, which this method overestimates across weakly bound chains or molecules.", "The heat capacity is 1.90 MJ/(m³ K). In displacements as large as classical thermal motion's, the cubic forces are 14% of the harmonic ones. The strongest bonds set that figure, which says little of a loosely held atom. Over all the modes, most of which carry little heat, the phonons' widths are on average 57.2% of their frequencies, and would be 5.3% without four-phonon scattering. Four-phonon collisions make 71% of the scattering of those that carry the heat.", "Half of the heat is carried by phonons below 42 cm⁻¹, and nine tenths below 113, in a spectrum that reaches 3396 and whose widest gap runs from 2227 to 2642. Half is carried by free paths of over 1.8 nm, in modes that hold 0.31% of the heat capacity. Half is carried by phonons that are faster than 2.6 km/s, and half by those that live longer than 0.72 ps. These medians follow whichever modes still carry the heat, so more scattering can raise them.", "By frequency, in steps of 25 cm⁻¹ from zero, the shares of the heat are 25, 31, 27, 6, 2, 1, 2, 1, 0 and 1%, with 5% above 250. By branch, counted from the lowest at each wavevector, the first 6 carry 22, 37, 5, 18, 2 and 3%, and the other 102 together 12%.", "These are the 8 modes with the largest shares of the heat on this mesh of 147 wavevectors, each with its number of equivalent wavevectors, its frequency, speed and lifetime, and their joint share: branch 2 at q = (0, 1/7, 0), ×2, 24 cm⁻¹, 3.1 km/s, 4.8 ps, 12.4%; branch 4 at q = (1/7, 0, 0), ×2, 62 cm⁻¹, 5.5 km/s, 0.77 ps, 7.8%; branch 1 at q = (1/7, 0, 0), ×2, 24 cm⁻¹, 2.4 km/s, 3.5 ps, 6.5%; branch 2 at q = (1/7, 1/7, 0), ×2, 26 cm⁻¹, 2.7 km/s, 2.1 ps, 5.2%; branch 4 at q = (1/7, 0, 1/3), ×2, 62 cm⁻¹, 3.0 km/s, 1.2 ps, 4.3%; branch 2 at q = (0, 0, 1/3), ×2, 27 cm⁻¹, 2.6 km/s, 1.3 ps, 4.0%; branch 2 at q = (1/7, 2/7, 0), ×2, 41 cm⁻¹, 3.4 km/s, 1.2 ps, 3.5%; branch 1 at q = (1/7, 1/7, 0), ×2, 24 cm⁻¹, 2.6 km/s, 1.5 ps, 3.5%. The modes nearest Γ also stand for the longer waves that the mesh misses, so their shares, and those of the lowest frequencies, depend on the mesh. The four-phonon rates are sampled at random, so the lifetime and share of a mode that is scattered mostly that way can be far off.", "It would be 35% higher without four-phonon scattering, the same with one isotope of each element, and the same by relaxation times, which treat every collision as resisting the flow. Tunnelling between modes gives 95% of it, or 1.6 W/(m K), which is left out of the shares of the heat above. In grains of 100 nm, whose walls scatter every phonon, it is 1.67 W/(m K), or 100% as much. That includes 1.6 W/(m K) of tunnelling, which was calculated again with the walls' scattering added to the modes' widths. Of the heat in those grains, tunnelling aside, half is carried below 42 cm⁻¹ and nine tenths below 120, and the lowest three branches carry 64%. Tunnelling isn't calculated again for the mean values without four-phonon scattering and with one isotope of each element, but is held at 1.6 W/(m K).", "By the fitted force constants, the lowest optical mode at Γ is 43 cm⁻¹, with 43% of its kinetic energy on S, 33% on O (15% on O2) and 14% on C; and the lowest mode of the waves that double the cell, at q = (0, 0, 1/2), is 27 cm⁻¹, moving the atoms mostly along a, with 50% of its kinetic energy on O (15% on O2 and 14% on O3), 28% on C (10% on C3) and 10% on N. Under 40 cm⁻¹ the fit can be off by tens of cm⁻¹, and can hide a weak instability. A mode can be low because its atoms are heavy, so these shares needn't show which atom is held most loosely.", "At 300 K its phonons are strongly damped. Heat then also shifts their frequencies, which is left out, and can change the value by a third or more. The widths and the four-phonon share may be too high, and the conductivity too low, since the crystal has stiff bonds, with phonons up to 3396 cm⁻¹, and where such bonds swing, as in a molecular ion, this method can overstate four-phonon scattering. Hydrogen's zero-point motion is large, and its effect on the force constants is left out. In our test, r²SCAN gave LiH 1.5 times its measured conductivity, and NaH 3 times a pressed pellet's.", "In its harmonic spectrum, by frozen waves, a mode at Γ or on the zone's boundary is too soft, beside the calculation's noise, to be sure of its frequency or that it's real."]}, "run_times": {"this_property": ["Drawing of randomly displaced supercells: 8 s on 4 vCPUs (AMD EPYC).", "r²SCAN+rVV10 single point, 146 runs: from 5 s (180 atoms, 1 k-point) to 22 s (180 atoms, 2×2×2 k-mesh) on 16 vCPUs, summing to 27 min.", "r²SCAN DFPT permittivity and Born charges with their ground state (36 atoms, 32 k-points, further k-points of its own for the field's response): 44 s on 16 vCPUs (Intel Xeon).", "phono3py and FourPhonon, phonon Boltzmann transport with three-phonon scattering and randomly sampled four-phonon processes, after a fit of force constants to given forces (36 atoms, 147 three-phonon q-points): 33 min on 32 vCPUs (AMD EPYC).", "Together these used 25 vCPU-hours."]}}